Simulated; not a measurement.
{"formula": "C17H15BrO", "space_group": "C2", "property": "band gap", "method": {"name": "HSE06, without phonons or spin–orbit coupling, but for the values that name the coupling", "program": "dft", "known_error": "In our tests on crystals of molecules or rare-gas atoms, HSE06's gap was 2 to 4.6 eV narrower than our G₀W₀'s and 3.8 narrower than one measured band gap, though 0.3 above one edge of absorption."}, "notes": ["Coordinates of k are in the reciprocal axes of the conventional cell."], "structure": {"cell": {"a": 18.609, "b": 5.952, "c": 11.969, "beta": 94.5}, "sites": [["C", "4c", 0.0073, 0, 0.1642], ["C", "4c", 0.0546, 0.7824, 0.1721], ["C", "4c", 0.0536, 0.7886, 0.3852], ["C", "4c", 0.0609, 0.1044, 0.2505], ["C", "4c", 0.0931, 0.8766, 0.2858], ["C", "4c", 0.0958, 0.5528, 0.014], ["C", "4c", 0.1, 0.753, 0.0751], ["C", "4c", 0.1351, 0.5224, 0.921], ["C", "4c", 0.146, 0.9216, 0.0415], ["C", "4c", 0.1728, 0.8601, 0.3128], ["C", "4c", 0.1804, 0.6921, 0.8882], ["C", "4c", 0.18, 0.3294, 0.6305], ["C", "4c", 0.1861, 0.8912, 0.9494], ["C", "4c", 0.2094, 0.0319, 0.3733], ["C", "4c", 0.2111, 0.6696, 0.2843], ["C", "4c", 0.2168, 0.518, 0.5979], ["C", "4c", 0.2152, 0.1534, 0.6876], ["H", "4c", 0.0003, 0.0864, 0.0838], ["H", "4c", -0.0049, 0.8015, 0.369], ["H", "4c", 0.0244, 0.6295, 0.1851], ["H", "4c", 0.0457, 0.9751, 0.8045], ["H", "4c", 0.0674, 0.6124, 0.3991], ["H", "4c", 0.0612, 0.4199, 0.0407], ["H", "4c", 0.0698, 0.8851, 0.4605], ["H", "4c", 0.1308, 0.3658, 0.8746], ["H", "4c", 0.1515, 0.0785, 0.0878], ["H", "4c", 0.1802, 0.1792, 0.3975], ["H", "4c", 0.1831, 0.5323, 0.2403], ["H", "4c", 0.1889, 0.6526, 0.5514], ["H", "4c", 0.1854, 0.0062, 0.7105], ["H", "4c", 0.2119, 0.6666, 0.8168], ["H", "4c", 0.2221, 0.0234, 0.9261], ["O", "4c", 0.0776, 0.2956, 0.273], ["Br", "4c", 0.0783, 0.3125, 0.5996]], "relaxed_in": "r²SCAN+rVV10", "starting_structure": "a measured one from the Crystallography Open Database"}, "values": {"band_gap_eV": 4.81, "gap_type": "indirect, but nearly direct", "valence_top_at": "Γ", "conduction_bottom_at": "zone-boundary point k = (0, 0, 0.5)", "least_direct_gap_eV": 4.82, "least_direct_gap_at": "zone-boundary point k = (0, 0, 0.5)", "band_gap_with_spin_orbit_eV": 4.81}, "ground_state": {"method": "r²SCAN+rVV10", "program": "dft", "energy_above_hull_meV_per_atom": 193, "band_gap_eV": 3.84, "magnetic_order": "none"}, "notes_on_the_results": {"notes": ["At their nearest, the two edges' k-points lie 0.26 Å⁻¹ apart.", "Spin–orbit coupling doesn't change the gap in r²SCAN on this structure, and so is taken not to change HSE06's.", "The remaining notes are on the crystal's structure and ground state.", "Its volume ends 5% smaller than in the measured structure from which it began. The calculation leaves out thermal and zero-point expansion."]}, "run_times": {"this_property": ["HSE06 single point with band energies (68 atoms, 12 k-points, bands at 6 k-points): 40 s on 32 vCPUs (Intel Xeon).", "r²SCAN single point, 2 runs (68 atoms): 16 s (16 k-points) and 46 s (80 k-points) on 16 vCPUs (Intel Xeon).", "r²SCAN single point with band energies, 2 runs (68 atoms, 16 k-points): 32 s (bands at 61 k-points) and 54 s (bands at 52 k-points) on 16 vCPUs.", "r²SCAN+SOC single point with band energies (68 atoms, 16 k-points, with a search for the band edges over many further k-points): 4.2 min on 16 vCPUs (Intel Xeon).", "Together these used 2.1 vCPU-hours.", "Of these, the runs added for a study of the band edges with spin–orbit coupling (methods run: r²SCAN, r²SCAN+SOC) used 1.8 vCPU-hours.", "A calculation may also rest on runs that weren't added for it."]}}